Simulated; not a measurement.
{"formula": "CsBaNbO4", "space_group": "P2_1/m", "property": "orbital make-up of the electronic states", "method": {"name": "r²SCAN+rVV10, with Löwdin's projections of the states", "program": "our DFT code", "known_error": "In our tests on 61 crystals, our DFT code and VASP agreed within 0.05 eV on a centre and 1 point on a share nine times in ten, but another choice of orbitals often changes a share by 10 to 60% of itself, and typically moves a centre by 0.1 eV, or by 0.3 for an early metal's d and 0.7 for a metal's p."}, "notes": ["Our DFT code projects the states on free atoms' orbitals, made orthogonal by Löwdin's method, and our own script averages over energy, so counts and shares are approximate.", "A shell's centre is the mean energy of the middle 80% of its filled states, over all its element's atoms, and its marks are the means around their 10% and 90% points. Its count includes its share of the bonds, so a formally empty shell has one too.", "What a shell has below the lowest energy that is counted, as in the 2s bands of N, O and F, is left out, so its count can be short.", "Energies are from the valence-band top, and states are counted down to −12 eV, or −17 for Cs 5p and Ba 5p. A shell may have gaps between its marks, so its centre is a mean and needn't be a level. Weight in a distant band can pull a mark far out, and the centre too.", "The shares of the highest filled and the lowest empty state are means over any states that are degenerate with them. Those within 0.3 eV can differ, since a flatter band nearby can outweigh that state.", "The empty d shell of Ba is projected on for the shares, and not for the counts.", "The empty d shell of Cs isn't projected on, so the other atoms' shares take in part of that weight.", "The d shell of Ba is wide enough to take in part of the neighbours' states, so its weight in the filled states can be too high.", "These states are calculated without spin–orbit coupling, which would split Ba 5p and Cs 5p.", "The remaining notes are on the crystal's structure and ground state.", "In a wide-gap oxide of Ti, V, Nb, Ta, Mo or W, the gap in r²SCAN+rVV10 is typically 0 to 15% below the measured edge of absorption, by our tests."], "caution": "Some of these results are doubtful; see the notes after them.", "values": {"filled_shells": {"Cs 5p": {"electrons_per_atom": 5.9, "centre_eV": -6.26, "lower_mark_eV": -6.4, "upper_mark_eV": -5.9}, "Ba 5p": {"electrons_per_atom": 6.0, "centre_eV": -9.99, "lower_mark_eV": -10.1, "upper_mark_eV": -9.0}, "Nb 4d": {"electrons_per_atom": 2.8, "centre_eV": -2.17, "lower_mark_eV": -2.8, "upper_mark_eV": -1.9}, "O 2p": {"electrons_per_atom": 5.0, "centre_eV": -1.07, "lower_mark_eV": -2.4, "upper_mark_eV": -0.2}}, "shares_within_0.3_eV_of_the_valence_band_top_percent": {"O 2p": 95, "Ba 5d": 1, "the rest": 4}, "shares_within_0.3_eV_of_the_conduction_band_bottom_percent": {"Ba 5d": 7, "Nb 4d": 6, "O 2p": 4, "the rest": 84}, "shares_of_the_highest_filled_state_percent": {"O 2p": 97, "the rest": 3}, "shares_of_the_lowest_empty_state_percent": {"Ba 5d": 6, "Nb 4d": 3, "O 2p": 2, "the rest": 89}}, "structure": {"cell": {"a": 6.715, "b": 6.341, "c": 7.913, "beta": 106.93}, "sites": [["Cs", "2e", 0.2042, 0.25, 0.4306], ["Ba", "2e", 0.2857, 0.25, 0.9359], ["Nb", "2e", 0.7528, 0.25, 0.8309], ["O", "2e", 0.9366, 0.25, 0.0541], ["O", "2e", 0.9172, 0.25, 0.6796], ["O", "4f", 0.4258, 0.5209, 0.1913]], "relaxed_in": "r²SCAN+rVV10", "starting_structure": "a calculated one from the Alexandria database"}, "ground_state": {"method": "r²SCAN+rVV10", "program": "our DFT code", "energy_above_hull_meV_per_atom": 109, "magnetic_order": "none"}, "notes_on_the_results": {"notes": ["The highest energy at which Cs 5p holds most of the states is −6.07 eV, and the next band begins 3.40 eV above that. The highest energy at which Ba 5p holds most of the states is −9.77 eV, and the next band begins 3.30 eV above that.", "The rest of the states lies in shells that aren't named, such as most elements' outer s, or in no orbital, as between the atoms. At the conduction-band bottom it is so large that the named shells are a poor description. Most metals' empty p shells aren't projected on, so their neighbours' counts and shares take in part of that weight."]}, "run_times": {"this_property": ["Our DFT code, r²SCAN+rVV10 single point with density of states, 2 runs (14 atoms, 4×4×4 k-mesh, 648-point k-mesh for the density of states): 30 to 53 s each on 16 vCPUs (Intel Xeon).", "Of these, the runs added for the analysis of the shells (methods run: r²SCAN+rVV10) used 8.0 vCPU-minutes.", "Of these, the runs added for the analysis of the band edges (methods run: r²SCAN+rVV10) used 14 vCPU-minutes.", "A calculation may also rest on runs that weren't added for it."]}}